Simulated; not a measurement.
{"formula": "PdCrO2", "space_group": "R-3m", "property": "vacancy", "of": {"defect": "Cr vacancy", "charge": 0}, "method": {"name": "r²SCAN+U (U = 1 eV on Cr) supercell, relaxed in a fixed cell", "program": "dft", "known_error": ""}, "notes": ["It is in an antiferromagnetic supercell of 96 atoms that repeats every 10.8 Å.", "No start put an electron or a hole on a chosen atom, so a lower state in which one is trapped may have been missed.", "With a U, the energy of elemental Cr has a shift that is fitted to measured formation enthalpies.", "In the compound the chemical potential of Cr is at most its element's, and wherever it is lower, the vacancy costs less by as much.", "The remaining notes are on the crystal's structure and ground state.", "A non-collinear magnetic order, of which none was calculated, may be lower.", "r²SCAN+U can choose the wrong magnetic order, or give one to a crystal that really has none."], "caution": "The crystal's structure or ground state is in some doubt; see the notes after the results.", "structure": {"cell": {"a": 2.929, "c": 18.145}, "sites": [["Pd", "3a", 0, 0, 0], ["Cr", "3b", 0, 0, 0.5], ["O", "6c", 0, 0, 0.1106]], "relaxed_in": "r²SCAN+U (U = 1 eV on Cr)", "starting_structure": "a calculated one from the Materials Project"}, "values": {"formation_energy_with_its_atom_put_in_its_element_eV": 6.03, "the_same_with_no_atom_moved_eV": 7.4, "element_as": "Cr's fitted energy", "change_of_net_moment_muB": 1.2}, "ground_state": {"method": "r²SCAN+U", "program": "dft", "energy_above_hull_meV_per_atom": 0, "magnetic_order": "antiferromagnetic"}, "notes_on_the_results": {"notes": ["Relaxing moves the nearest atoms: 6 O by 0.13 Å outwards on average.", "A learned potential (PET-OMat) gave DFT its first guess, and found no other low minimum by pushing the atoms around this vacancy.", "The remaining notes are on the crystal's structure and ground state.", "In its magnetic order, a distortion strains the crystal by up to 0.4% and shifts atoms by up to 0.02 Å, which is averaged out in the structure that is given.", "The crystal comes out as a metal with its U, which suits insulators: a U favours moments, and an order of charges or orbitals that would open a gap can be missed."]}, "run_times": {"this_property": ["The learned potential PET-OMat, relaxations of a supercell with a vacancy (95 atoms, 1 defect position): 51 s on 16 vCPUs (AMD EPYC).", "r²SCAN+U relaxation in a fixed cell, 2 runs (16 k-points, spin-polarised): 2.8 min (96 atoms, 5 steps) and 4.1 min (95 atoms, 9 steps) on 16 vCPUs (AMD EPYC).", "r²SCAN+U single point, 3 runs (spin-polarised): from 95 s (95 atoms, 16 k-points) to 12 min (95 atoms, 144 k-points) on 16 vCPUs (AMD EPYC), summing to 16 min.", "r²SCAN+U single point (16 atoms, 96 k-points, spin-polarised): 26 s on 4 vCPUs (AMD EPYC).", "Together these used 6.3 vCPU-hours.", "Its runs, timed or not, include those on the perfect crystal, but not any shared ones behind its element's energy."]}}